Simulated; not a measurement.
{"material": "amorphous SiO₂/largely crystalline HfO₂ with an oxide layer of 50% Ba and 50% Sr", "family": "dipole layers between amorphous silica and largely crystalline hafnia", "design": {"dopant": "Ba", "codopant": "Sr", "share": 50}, "added_cations_1e14_per_cm2": {"Ba": 3.63, "Sr": 3.63}, "method": "Learned potentials made this structure. NEP89 quenched the two films, and PET-MAD relaxed them, and then, with every mass set to 25 u, melted the middle of the stack at 5000 K, held it at 3200 K for 4.5 ps, cooled it to 1400 K in 9 ps and then to 100 K, and relaxed it. r²SCAN at 500 eV (PAW, Γ point, dipole correction) then relaxed it for up to 12 steps, towards 0.12 eV/Å. Atoms tagged 0 stayed where the potentials put them, and those tagged 2 moved as one body. The undoped stacks' and crystalline oxides' values were calculated beforehand in the DFT code, with the same PAW files. A threshold shift is the vacuum step of a blank, which is the same stack with a layer of HfO₂, less this stack's.", "check_against_measurements": "This method missed its check: for six elements, differences between mean shifts were 0.32 V off, where 0.25 was allowed and predicting no change gives 0.44. That supports a large change's direction, and not its size. The other quantities are unchecked. No measured shift was compared for Ba. Measured with Sr alone, in other stacks: the most negative of five caps of unknown dose (Kirsch et al., Applied Physics Letters, 2008), whose shifts were 0.25 to 0.6 V in size (Sivasubramani et al., VLSI Symposium 2007).", "limits": "There is no silicon channel, gate metal or fixed charge, and the layer was put at the interface by hand. The potentials have no explicit long-range electrostatics. PET-MAD's energies favour large dipoles more than r²SCAN's do, so it probably exaggerates differences between layers. The slab's free faces can set its gap. The melt's height is fixed by an assumed volume for each oxide, which the added thickness mostly repeats.", "note": "This is one small glass. Its step scatters from glass to glass by 0.6 to 1.2 V, depending on the layer, so only the mean of many is a prediction. A state's shares are as the DFT code divides it among the atoms, and another division would give other shares.", "zero_of_the_shifts": "The blank only adds HfO₂ to HfO₂, which should shift nothing, yet its vacuum step lies 0.26 ± 0.05 V from that of the stack with no layer, for an unknown cause. So the zero of these shifts is unsure by about that much, and those from the blank were mostly more negative than the measured ones.", "threshold_shift_of_all_cells_V": {"mean": -1.174, "standard_error": 0.09, "cells": 127, "mean_from_the_stack_with_no_layer": -0.912}, "r2SCAN": {"vacuum_step_hafnia_less_silica_eV": -0.792, "slab_gap_eV": 3.737, "highest_filled_state_shares": {"Si": 0.01, "O": 0.89, "Hf": 0.0, "Ba": 0.04, "Sr": 0.07}, "lowest_empty_state_shares": {"Si": 0.05, "O": 0.58, "Hf": 0.15, "Ba": 0.1, "Sr": 0.12}, "threshold_shift_V": -1.183, "largest_force_left_eV_per_angstrom": 0.109, "dopants": {"Ba": {"effective_coordination_number": 6.18, "oxygen_bond_angstrom": 2.704, "share_of_its_oxygens_on_Si": 0.52, "share_of_its_oxygens_on_Hf": 0.48}, "Sr": {"effective_coordination_number": 4.49, "oxygen_bond_angstrom": 2.447, "share_of_its_oxygens_on_Si": 0.63, "share_of_its_oxygens_on_Hf": 0.37}}, "Si_O_Si_bridges": 43, "oxygens_on_one_Si": 10, "O_O_bonds": 0}, "structure_from_the_learned_potentials": {"cell_angstrom": [10.5, 10.5, 30.0], "elements": "Si Si O O O Si O Si Si O O Si O O Si O O O O O O Si O O Si Si Si Si O O O Si O O O O Si O Si O O O O O Si O O O Si O O Si O Si O O Si O O O Si O Si O O O O O Si O Si O O O O Hf O Hf O Hf O O Hf O Hf Hf O O Hf O O O Hf O Hf O Hf O O O Hf O Hf O Hf Hf O Hf O O O O O O O O O O O O Hf O O O O Hf Hf O O Hf O O O Hf Hf Hf O Hf O O Hf O O O O Ba Sr Ba O O Ba Sr O Ba O O Sr O Sr O", "tags": "0110110001000111101101101011110110011101111111001001001110100000110001002121111122221222211212122111112211122121112121212212121212222122211122111111111111111111", "positions_angstrom": [[5.265, 9.789, 6.544], [7.41, 5.889, 9.571], [3.51, 5.92, 15.087], [4.364, 3.748, 6.949], [8.54, 5.366, 10.705], [3.027, 6.084, 13.605], [2.082, 4.79, 7.6], [4.171, 7.804, 8.557], [0.012, 1.104, 7.271], [3.731, 9.81, 12.233], [4.382, 6.175, 8.277], [0.307, 8.926, 6.279], [2.952, 1.602, 7.754], [0.028, 4.158, 14.462], [10.418, 0.371, 13.267], [6.8, 1.471, 13.667], [9.812, 7.699, 12.58], [5.263, 8.869, 7.922], [10.263, 3.703, 11.745], [9.841, 1.862, 13.571], [6.665, 4.502, 9.07], [3.352, 8.325, 11.587], [1.799, 2.933, 9.493], [0.81, 10.486, 6.383], [3.715, 0.774, 17.363], [8.231, 9.89, 6.516], [0.756, 7.13, 12.141], [8.916, 8.816, 11.674], [3.08, 4.622, 12.839], [1.476, 0.603, 12.771], [0.596, 0.721, 8.769], [6.854, 2.783, 12.813], [1.473, 6.598, 13.506], [3.448, 6.298, 5.908], [4.139, 8.991, 5.618], [7.507, 8.724, 12.41], [2.821, 0.673, 11.93], [6.762, 2.704, 11.166], [2.056, 1.378, 9.087], [1.738, 8.282, 11.561], [9.192, 8.367, 10.133], [10.278, 10.138, 14.671], [6.423, 6.806, 10.359], [5.465, 3.677, 13.21], [10.071, 4.842, 10.616], [3.635, 2.017, 12.368], [1.498, 8.148, 5.488], [10.365, 4.466, 9.076], [9.749, 3.461, 13.284], [6.758, 9.815, 5.858], [2.825, 8.132, 7.699], [5.892, 3.411, 9.961], [8.307, 6.558, 8.369], [2.994, 7.885, 6.091], [3.941, 8.126, 10.127], [2.717, 0.602, 10.323], [4.129, 3.568, 12.238], [8.932, 0.849, 6.908], [9.65, 10.235, 11.979], [9.318, 9.075, 5.59], [3.603, 5.219, 7.169], [0.397, 2.699, 7.16], [4.455, 2.186, 7.556], [5.073, 0.924, 6.718], [4.591, 4.024, 10.767], [0.625, 6.02, 10.999], [5.297, 2.321, 8.955], [10.45, 8.149, 7.698], [1.056, 3.74, 8.269], [3.903, 7.207, 12.681], [9.045, 8.014, 8.527], [8.076, 9.159, 7.949], [2.093, 5.703, 24.452], [3.414, 10.115, 18.554], [9.089, 5.703, 24.448], [9.16, 8.549, 19.114], [0.42, 7.342, 18.736], [3.863, 6.078, 20.282], [0.311, 9.833, 18.847], [7.326, 0.623, 20.315], [9.082, 2.894, 24.508], [2.088, 0.453, 24.458], [0.34, 1.745, 24.086], [0.344, 0.491, 22.502], [9.141, 3.315, 19.199], [9.095, 9.582, 22.988], [9.094, 0.454, 24.46], [0.339, 3.217, 22.7], [3.841, 6.993, 24.084], [7.661, 9.885, 18.704], [3.428, 7.288, 18.622], [5.59, 8.143, 24.511], [7.295, 6.034, 20.491], [5.586, 0.452, 24.444], [2.022, 8.534, 19.256], [7.348, 0.486, 22.502], [2.092, 4.33, 22.981], [9.149, 4.574, 20.872], [2.066, 4.625, 20.798], [2.168, 1.839, 20.415], [5.656, 3.418, 19.112], [2.587, 1.073, 16.302], [9.086, 4.328, 22.982], [7.327, 5.739, 22.502], [0.358, 5.984, 20.423], [3.916, 0.675, 20.402], [0.338, 4.653, 18.931], [5.584, 4.333, 22.985], [2.093, 2.895, 24.509], [9.03, 7.134, 20.55], [2.091, 8.145, 24.51], [5.108, 0.452, 16.652], [2.13, 9.835, 20.848], [5.562, 9.923, 20.8], [7.345, 8.463, 22.699], [0.292, 2.111, 18.712], [5.586, 5.701, 24.463], [9.097, 9.786, 20.843], [3.829, 0.484, 22.497], [9.026, 3.778, 17.085], [5.592, 9.574, 22.981], [5.583, 2.893, 24.509], [2.069, 7.161, 20.75], [3.842, 8.46, 22.691], [8.151, 7.079, 17.881], [3.836, 1.744, 24.078], [2.065, 3.414, 19.042], [3.838, 3.207, 22.683], [5.623, 4.6, 20.856], [7.34, 6.992, 24.086], [0.344, 8.463, 22.689], [0.345, 5.74, 22.497], [7.333, 3.213, 22.69], [0.351, 0.742, 20.333], [0.344, 6.997, 24.08], [2.092, 9.581, 22.983], [3.845, 5.736, 22.5], [7.64, 5.181, 16.93], [5.532, 1.904, 20.487], [5.682, 7.059, 20.101], [7.336, 1.747, 24.08], [9.096, 8.143, 24.512], [1.98, 3.721, 17.041], [7.371, 2.137, 18.812], [6.005, 3.982, 17.01], [0.768, 5.689, 16.431], [5.819, 9.893, 13.72], [6.74, 6.218, 12.783], [7.783, 6.026, 15.198], [6.998, 9.266, 15.563], [7.468, 1.144, 16.358], [8.86, 8.179, 15.071], [9.106, 1.799, 20.604], [5.664, 8.443, 17.687], [3.945, 2.063, 18.428], [3.885, 4.545, 18.952], [0.473, 2.015, 16.116], [7.39, 4.693, 19.023], [3.996, 3.617, 15.828], [8.103, 3.757, 13.215]]}, "structure_after_r2SCAN": {"cell_angstrom": [10.5, 10.5, 30.0], "elements": "Si Si O O O Si O Si Si O O Si O O Si O O O O O O Si O O Si Si Si Si O O O Si O O O O Si O Si O O O O O Si O O O Si O O Si O Si O O Si O O O Si O Si O O O O O Si O Si O O O O Hf O Hf O Hf O O Hf O Hf Hf O O Hf O O O Hf O Hf O Hf O O O Hf O Hf O Hf Hf O Hf O O O O O O O O O O O O Hf O O O O Hf Hf O O Hf O O O Hf Hf Hf O Hf O O Hf O O O O Ba Sr Ba O O Ba Sr O Ba O O Sr O Sr O", "tags": "0110110001000111101101101011110110011101111111001001001110100000110001002121111122221222211212122111112211122121112121212212121212222122211122111111111111111111", "positions_angstrom": [[5.265, 9.789, 6.544], [7.404, 5.891, 9.565], [3.666, 5.952, 14.962], [4.364, 3.748, 6.949], [8.539, 5.385, 10.701], [3.095, 6.118, 13.513], [2.082, 4.79, 7.6], [4.171, 7.804, 8.557], [0.012, 1.104, 7.271], [3.739, 9.842, 12.229], [4.382, 6.175, 8.277], [0.307, 8.926, 6.279], [2.952, 1.602, 7.754], [0.199, 4.16, 14.29], [10.495, 0.411, 13.216], [6.829, 1.544, 13.636], [9.83, 7.733, 12.55], [5.263, 8.869, 7.922], [10.241, 3.62, 11.65], [9.815, 1.855, 13.562], [6.665, 4.502, 9.07], [3.354, 8.377, 11.555], [1.802, 2.932, 9.487], [0.81, 10.486, 6.383], [4.144, 0.796, 17.092], [8.231, 9.89, 6.516], [0.773, 7.148, 12.123], [8.955, 8.866, 11.628], [3.093, 4.658, 12.754], [1.529, 0.76, 12.729], [0.596, 0.721, 8.769], [6.898, 2.847, 12.774], [1.538, 6.652, 13.485], [3.448, 6.298, 5.908], [4.139, 8.991, 5.618], [7.506, 8.832, 12.25], [2.884, 0.727, 11.906], [6.788, 2.728, 11.137], [2.056, 1.378, 9.087], [1.741, 8.302, 11.519], [9.259, 8.376, 10.106], [10.472, 10.17, 14.62], [6.403, 6.816, 10.319], [5.515, 3.768, 13.146], [10.059, 4.834, 10.608], [3.729, 2.055, 12.32], [1.498, 8.148, 5.488], [10.365, 4.466, 9.076], [9.795, 3.454, 13.216], [6.758, 9.815, 5.858], [2.825, 8.132, 7.699], [5.9, 3.415, 9.946], [8.307, 6.558, 8.369], [2.994, 7.885, 6.091], [3.941, 8.188, 10.1], [2.755, 0.615, 10.304], [4.171, 3.616, 12.188], [8.932, 0.849, 6.908], [9.751, 10.253, 11.935], [9.318, 9.075, 5.59], [3.603, 5.219, 7.169], [0.397, 2.699, 7.16], [4.455, 2.186, 7.556], [5.073, 0.924, 6.718], [4.597, 4.054, 10.709], [0.624, 5.988, 11.038], [5.297, 2.321, 8.955], [10.45, 8.149, 7.698], [1.056, 3.74, 8.269], [3.935, 7.237, 12.594], [9.045, 8.014, 8.527], [8.076, 9.159, 7.949], [2.554, 5.752, 24.192], [3.831, 10.146, 18.279], [9.55, 5.752, 24.188], [9.624, 8.591, 18.863], [0.876, 7.37, 18.496], [4.308, 6.101, 20.03], [0.767, 9.863, 18.581], [7.779, 0.661, 20.057], [9.543, 2.943, 24.248], [2.549, 0.502, 24.198], [0.801, 1.794, 23.826], [0.805, 0.54, 22.242], [9.581, 3.343, 18.967], [9.556, 9.631, 22.728], [9.555, 0.503, 24.199], [0.8, 3.266, 22.439], [4.302, 7.042, 23.824], [8.136, 9.928, 18.436], [3.873, 7.3, 18.373], [6.051, 8.192, 24.251], [7.741, 6.067, 20.25], [6.047, 0.501, 24.184], [2.478, 8.553, 19.008], [7.81, 0.535, 22.242], [2.553, 4.38, 22.72], [9.588, 4.623, 20.619], [2.529, 4.674, 20.537], [2.626, 1.876, 20.158], [6.104, 3.446, 18.867], [3.028, 1.12, 16.021], [9.547, 4.377, 22.722], [7.788, 5.788, 22.242], [0.804, 6.028, 20.177], [4.366, 0.704, 20.143], [0.777, 4.678, 18.708], [6.045, 4.382, 22.724], [2.554, 2.944, 24.248], [9.466, 7.176, 20.284], [2.552, 8.194, 24.25], [5.522, 0.436, 16.378], [2.587, 9.875, 20.585], [6.018, 9.958, 20.514], [7.806, 8.512, 22.439], [0.733, 2.135, 18.47], [6.047, 5.75, 24.202], [9.562, 9.828, 20.578], [4.29, 0.533, 22.236], [9.461, 3.787, 16.858], [6.052, 9.623, 22.721], [6.044, 2.942, 24.248], [2.523, 7.204, 20.509], [4.303, 8.508, 22.431], [8.666, 7.123, 17.569], [4.297, 1.793, 23.818], [2.505, 3.445, 18.803], [4.299, 3.256, 22.423], [6.076, 4.64, 20.597], [7.801, 7.041, 23.826], [0.805, 8.512, 22.429], [0.806, 5.789, 22.237], [7.794, 3.262, 22.429], [0.807, 0.769, 20.076], [0.805, 7.046, 23.82], [2.553, 9.63, 22.722], [4.306, 5.785, 22.24], [8.063, 5.169, 16.696], [5.966, 1.944, 20.236], [6.131, 7.088, 19.854], [7.797, 1.796, 23.82], [9.557, 8.192, 24.251], [2.375, 3.742, 16.813], [7.819, 2.166, 18.575], [6.443, 3.971, 16.78], [1.119, 5.722, 16.278], [5.877, 9.954, 13.741], [6.807, 6.356, 12.776], [8.061, 6.035, 14.986], [7.301, 9.202, 15.347], [7.921, 1.115, 16.099], [9.2, 8.132, 15.08], [9.562, 1.838, 20.362], [6.092, 8.5, 17.515], [4.399, 2.084, 18.146], [4.331, 4.565, 18.69], [0.889, 2.081, 15.894], [7.835, 4.736, 18.771], [4.394, 3.646, 15.664], [8.158, 3.797, 13.183]]}, "run_times": ["melt and quench of 2 cells with the learned potential PET-MAD, 64 runs (160 atoms): 2,020 to 5,320 s each on 4 vCPUs (AMD EPYC, Intel Xeon).", "r²SCAN relaxation, 127 runs (160 atoms): 115 to 1,219 s each on 16 vCPUs (AMD EPYC, Intel Xeon).", "HSE06 single point, 4 runs (160 atoms): 393 to 486 s each on 16 vCPUs (AMD EPYC)."]}